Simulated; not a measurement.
{"formula": "Sr10CuFe4O20", "space_group": "I4/m", "property": "magnetic ground state among collinear orders", "method": {"name": "r²SCAN+U (U = 2.5 eV on Fe)", "program": "dft", "known_error": "On oxides and halides with a U in our tests, it told rightly whether a magnet has a net moment or is an antiferromagnet in 158 of 184, missed measured ordered moments by 0.3 μB on average, and gave an order to 10 of 11 that really have none. Its competing phases and elements may have used any of our builds. Put on one zero, their energies agreed within 0.13 meV per atom in nine of ten, but about one magnetic run in fifty ended in another state."}, "notes": ["The moments are spins alone, and a site's is that within a sphere whose radius is about 0.4 of its atom's shortest bond.", "A label such as O2 counts that element's sites, in the structure's order.", "The polarisation is averaged over about 0.1 eV.", "r²SCAN binds monovalent Cu in oxides too weakly against divalent Cu and the metal, by about 0.1 eV for each Cu atom in our test against measurement. So it makes Cu₂O unstable against CuO and Cu, though the real one is stable."], "caution": "Some of these results are doubtful; see the notes after them.", "values": {"magnetic_order": "ferromagnetic", "kind_of_order_is_decided_in_this_method": false, "net_moment_μB_per_formula_unit": 15.0, "magnetisation_T": 0.38, "site_moments_μB": {"Cu": 0.03, "Fe": 3.29, "O2": 0.06, "O4": 0.05}, "spin_polarisation_at_fermi_level_percent": 100, "whole_band_gap_of_the_insulating_spin_eV": 1.0, "list_of_orders": [{"order": "parallel spins", "energy_meV_per_magnetic_atom": 0}, {"order": "spins opposed in none of the Fe–Fe pairs at 3.86 Å and half at 6.75 Å", "energy_meV_per_magnetic_atom": 1.8}, {"order": "spins opposed in none of the Fe–Fe pairs at 3.86 Å and all at 6.75 Å", "energy_meV_per_magnetic_atom": 2.8}, {"order": "spins opposed in half of the Fe–Fe pairs at 3.86 Å and half at 6.75 Å", "energy_meV_per_magnetic_atom": 91}, {"order": "spins opposed in all of the Fe–Fe pairs at 3.86 Å and half at 6.75 Å", "energy_meV_per_magnetic_atom": 203}]}, "structure": {"cell": {"a": 8.63, "c": 12.342}, "sites": [["Sr", "4e", 0, 0, 0.3568], ["Sr", "16i", 0.0988, 0.2977, 0.1419], ["Cu", "2a", 0, 0, 0], ["Fe", "8h", 0.2, 0.6006, 0], ["O", "4c", 0, 0.5, 0], ["O", "4e", 0, 0, 0.1559], ["O", "8h", 0.1036, 0.7938, 0], ["O", "8h", 0.3004, 0.4012, 0], ["O", "16i", 0.0983, 0.2991, 0.3436]], "relaxed_in": "r²SCAN+U (U = 2.5 eV on Fe)", "starting_structure": "a guess, made by putting other elements into another crystal's structure, and relaxing or resizing it with learned potentials"}, "ground_state": {"method": "r²SCAN+U", "program": "dft", "energy_above_hull_meV_per_atom": 4}, "notes_on_the_results": {"notes": ["By their coarse meshes of k-points, the list's energies can be several meV off.", "The magnetic order is undecided, since the lowest states are too close to rank with confidence. One of them has opposed spins and no net moment, and the values are for another. The pairs that O bridges at over 140° are Fe–O–Fe at 3.86 Å (179 to 180°).", "This is the lowest state found from 13 collinear starts. The list's distances and energies, per Fe, are from rougher runs with fewer k-points, on the structure relaxed from parallel spins. With the full k-points, and relaxed only where that promised a gain, the best other state of short period (spins opposed in none of the pairs at 3.86 Å and all at 6.75 Å) lies 2.3 meV per Fe higher. An order that turns over less often, as with two layers up and two down, or unevenly, as with one spin in four, lies closer to parallel spins, at +1.2 meV per Fe with the full k-points, but isn't counted as the best other state. The list leaves out further states, from +92 up.", "The electrons with a U may settle in several states, and this is the lowest that a search found in this cell.", "It is a half-metal, with its gap in the minority spin.", "The crystal comes out as a metal with its U, which suits insulators: a U favours moments, and an order of charges or orbitals that would open a gap can be missed."]}}